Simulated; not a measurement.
{"formula": "C13H14Cl2N2Zn", "space_group": "P2_1/m", "property": "surface energy and band edges", "of": {"face": "(1 0 0)", "termination": "Cl (out of C2Cl), with Cl at 1.06 Å, ZnH2 at 1.52 Å, 2 H at 1.77 Å, C2H2 at 2.39 Å, N2H2 at 2.54 Å, 2 C (out of C2Cl) at 2.69 Å and 2 H at 2.95 Å beneath it as cut"}, "method": {"name": "r²SCAN+rVV10 on a slab, with HSE06 for the band edges that are marked so", "program": "dft", "known_error": "In our tests on ten faces, ionisation energies were on average 0.4 eV off in HSE06 and 0.8 in r²SCAN, and up to 1.1 and 1.7 too low (MgO), and seven faces' affinities 0.3 and 0.4 eV off on average, and up to 0.9 and 1.2; the surface energy is untested."}, "notes": ["The band edges are the crystal's own, and leave out the face's states in the gap.", "Layers, chains or molecules can stay where the learned potential left them, with forces under the limit, so the outer atoms' moves are unsure.", "The cut isn't flat, but goes round some atoms.", "The cut breaks no bond between nearest neighbours.", "The slab is bare and stoichiometric. A learned potential (PET-OMat) chose its cut and starting positions, from which r²SCAN+rVV10 relaxed it, with its middle held. A reconstruction may have been missed.", "The remaining notes are on the crystal's structure and ground state.", "The gap in r²SCAN+rVV10 is typically 20 to 30% too narrow, by our tests."], "caution": "Some of these results are doubtful; see the notes after them.", "values": {"surface_energy_J_per_m2": 0.18, "ionisation_energy_eV": 7.96, "electron_affinity_eV": 4.0, "ionisation_energy_hse06_eV": 8.45, "electron_affinity_hse06_eV": 3.64, "gap_at_face_eV": 3.05, "filled_surface_states_above_valence_top_eV": 0.91, "tensile_surface_stress_averaged_over_directions_N_per_m": 0.0, "outer_atoms_move_out_from_slab_middle_A": {"Cl": 0.06}}, "structure": {"cell": {"a": 5.029, "b": 12.761, "c": 10.31, "beta": 93.26}, "sites": [["N", "4f", 0.2572, 0.1177, 0.2383], ["H", "2e", 0.0278, 0.25, 0.8368], ["H", "2e", 0.8882, 0.25, 0.676], ["H", "4f", 0.032, 0.1454, 0.0681], ["H", "4f", 0.1807, 0.5794, 0.4489], ["H", "4f", 0.2697, 0.0058, 0.9055], ["H", "4f", 0.2883, 0.1546, 0.6037], ["H", "4f", 0.4174, 0.1485, 0.7672], ["H", "4f", 0.4604, 0.079, 0.41], ["Zn", "2e", 0.4751, 0.25, 0.2182], ["C", "2e", 0.0767, 0.25, 0.7347], ["C", "4f", 0.0583, 0.094, 0.1515], ["C", "4f", 0.0694, 0.0555, 0.7251], ["C", "4f", 0.1089, 0.5092, 0.8333], ["C", "4f", 0.1412, 0.5306, 0.3638], ["C", "4f", 0.2341, 0.151, 0.7051], ["C", "4f", 0.2969, 0.056, 0.343], ["Cl", "2e", 0.5574, 0.25, 0.007], ["Cl", "2e", 0.7689, 0.25, 0.3899]], "relaxed_in": "r²SCAN+rVV10", "starting_structure": "a measured one from the Crystallography Open Database", "slab": {"atoms": 256, "thickness_A": 20.1, "surface_cell": {"a": 10.31, "b": 12.76, "gamma": 90.0}}}, "ground_state": {"method": "r²SCAN+rVV10", "program": "dft", "energy_above_hull_meV_per_atom": 150, "magnetic_order": "none"}, "notes_on_the_results": {"notes": ["Another cut of this face, which the learned potential puts about as low or lower, wasn't calculated to the end or failed a check.", "The remaining notes are on the crystal's structure and ground state.", "Its volume ends 7% smaller than in the measured structure from which it began. The calculation leaves out thermal and zero-point expansion."]}, "run_times": {"this_property": ["The learned potential PET-OMat, first guess at the structure, which DFT may not use (64 atoms): 17 s on 4 vCPUs (Intel Xeon).", "The learned potential PET-OMat, screening and relaxations of candidate slabs, 5 runs: from 9 s (at most 128 atoms) to 33 min (at most 200 atoms, 8 faces) on 16 vCPUs (AMD EPYC), summing to 60 min.", "r²SCAN+rVV10 relaxation in a fixed cell, 9 runs (cell with vacuum): from 67 s (128 atoms, 8 k-points, 8 steps) to 3.7 min (320 atoms, 4 k-points, 10 steps) on 16 vCPUs (AMD EPYC), summing to 17 min.", "r²SCAN+rVV10 single point, 16 runs: from 10 s (64 atoms, 20 k-points) to 96 s (256 atoms, 4 k-points, cell with vacuum) on 16 vCPUs, summing to 9.5 min.", "r²SCAN+rVV10 single point with band energies, 6 runs: from 7 s (64 atoms, 8 k-points, bands at 1 k-point) to 2.6 min (320 atoms, 4 k-points, bands at 12 k-points, cell with vacuum) on 16 vCPUs (AMD EPYC), summing to 7.5 min.", "HSE06 single point with band energies (64 atoms, 8 k-points, bands at 3 k-points): 29 s on 32 vCPUs (Intel Xeon).", "HSE06 single point, 4 runs (cell with vacuum): from 48 s (128 atoms, 3 k-points) to 2.7 min (192 atoms, 2 k-points) on 16 vCPUs, summing to 6.7 min.", "Together these used 27 vCPU-hours.", "These runs were for 5 cuts of its faces together."]}}